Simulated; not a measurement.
{"formula": "C6H12N2S2", "space_group": "P2_1/c", "property": "orbital make-up of the electronic states", "method": {"name": "r²SCAN+rVV10, with Löwdin's projections of the states", "program": "our DFT code", "known_error": "In our tests on 61 crystals, our DFT code and VASP agreed within 0.05 eV on a centre and 1 point on a share nine times in ten, but another choice of orbitals often changes a share by 10 to 60% of itself, and typically moves a centre by 0.1 eV, or by 0.3 for an early metal's d and 0.7 for a metal's p."}, "notes": ["Our DFT code projects the states on free atoms' orbitals, made orthogonal by Löwdin's method, and our own script averages over energy, so counts and shares are approximate.", "A shell's centre is the mean energy of the middle 80% of its filled states, over all its element's atoms, and its marks are the means around their 10% and 90% points. Its count includes its share of the bonds, so a formally empty shell has one too.", "Energies are from the valence-band top, and states are counted down to −12 eV. A shell may have gaps between its marks, so its centre is a mean and needn't be a level. Weight in a distant band can pull a mark far out, and the centre too.", "The shares of the highest filled and the lowest empty state are means over any states that are degenerate with them. Those within 0.3 eV can differ, since a flatter band nearby can outweigh that state.", "The rest of the states lies in shells that aren't named, such as most elements' outer s, or in no orbital, as between the atoms.", "The remaining notes are on the crystal's structure and ground state.", "In a crystal of molecules, the gap in r²SCAN+rVV10 was typically 35 to 45% narrower than by G₀W₀ in our tests."], "caution": "Some of these results are doubtful; see the notes after them.", "structure": {"cell": {"a": 9.479, "b": 4.847, "c": 10.156, "beta": 123.11}, "sites": [["C", "4e", 0.0391, 0.1056, 0.0662], ["C", "4e", 0.2405, 0.6196, 0.8036], ["C", "4e", 0.3609, 0.09, 0.3035], ["H", "4e", 0.0422, 0.7128, 0.9695], ["H", "4e", 0.0599, 0.1571, 0.2724], ["H", "4e", 0.2433, 0.6889, 0.248], ["H", "4e", 0.2728, 0.6673, 0.9221], ["H", "4e", 0.3859, 0.2617, 0.3834], ["H", "4e", 0.48, -0.0019, 0.3333], ["N", "4e", 0.071, 0.5016, 0.712], ["S", "4e", 0.2488, 0.2096, 0.1013]], "relaxed_in": "r²SCAN+rVV10", "starting_structure": "a measured one from the Crystallography Open Database"}, "values": {"filled_shells": {"C 2p": {"electrons_per_atom": 2.9, "centre_eV": -5.65, "lower_mark_eV": -9.5, "upper_mark_eV": -3.0}, "H 1s": {"electrons_per_atom": 0.7, "centre_eV": -6.02, "lower_mark_eV": -10.3, "upper_mark_eV": -2.9}, "N 2p": {"electrons_per_atom": 3.8, "centre_eV": -4.64, "lower_mark_eV": -9.4, "upper_mark_eV": -0.9}, "S 3p": {"electrons_per_atom": 4.1, "centre_eV": -2.21, "lower_mark_eV": -6.3, "upper_mark_eV": -0.3}}, "shares_within_0.3_eV_of_the_valence_band_top_percent": {"S 3p": 84, "C 2p": 7, "H 1s": 6, "N 2p": 1, "the rest": 2}, "shares_within_0.3_eV_of_the_conduction_band_bottom_percent": {"S 3p": 36, "C 2p": 22, "H 1s": 10, "N 2p": 3, "the rest": 29}, "shares_of_the_highest_filled_state_percent": {"S 3p": 85, "C 2p": 8, "H 1s": 5, "the rest": 2}, "shares_of_the_lowest_empty_state_percent": {"S 3p": 32, "C 2p": 20, "H 1s": 13, "N 2p": 3, "the rest": 32}}, "ground_state": {"method": "r²SCAN+rVV10", "program": "our DFT code", "energy_above_hull_meV_per_atom": 147, "magnetic_order": "none"}, "notes_on_the_results": {"notes": ["What a shell has below the lowest energy that is counted, as in the 2s bands of N, O and F, is left out, so its count can be short. That limit may run through a band here, so the marks and centres of H 1s may depend on it.", "The remaining notes are on the crystal's structure and ground state.", "Its volume ends 6% smaller than in the measured structure from which it began. The calculation leaves out thermal and zero-point expansion.", "Another structure of this formula, in space group C2/c, made of separate C₆H₁₀N₂ and SH groups, lies 16 meV per atom below the crystal."]}, "run_times": {"this_property": ["Our DFT code, r²SCAN+rVV10 single point with density of states (44 atoms, 45 k-points, 588-point k-mesh for the density of states): 46 s on 16 vCPUs (AMD EPYC)."]}}